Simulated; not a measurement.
{"formula": "ZrH2Te", "space_group": "R3m", "property": "relaxed structure and formation energy", "method": {"name": "r²SCAN", "program": "dft", "known_error": "On compounds other than oxides and halides in our tests, it missed measured formation enthalpies by 0.06 eV per atom and volumes by 1.6% on average. Its competing phases and elements may have used any of our builds. Put on one zero, their energies agreed within 0.13 meV per atom in nine of ten, but about one magnetic run in fifty ended in another state."}, "notes": ["A learned potential took the relaxation's first steps, and DFT finished it. No distortion of lower symmetry was looked for, except any that an order of spins or orbitals brings, so the crystal may be unstable against one.", "The values with spin–orbit coupling rest on a further run, with no atom moved. All the others leave it out.", "The hull is built from a list of measured and predicted phases of these elements, in the same method. Most of those were relaxed by a learned potential and then loosely by DFT, which in a few left the potential's cell as it was.", "In our tests the cohesive energies of 22 transition metals missed by 0.4 eV per atom on average, and a compound carries its elements' errors in proportion.", "The formation energy leaves out zero-point energy, which matters with so much hydrogen.", "A label such as H1 counts that element's sites, in the structure's order.", "The formation energy is relative to ω-Zr (lower in r²SCAN than its usual form), H₂ molecules and trigonal Te.", "Our list of phases has no other structure of this formula, so none was compared."], "caution": "Some of these results are doubtful; see the notes after them.", "structure": {"cell": {"a": 3.611, "c": 15.132}, "sites": [["Zr", "3a", 0, 0, 0], ["H", "3a", 0, 0, 0.318], ["H", "3a", 0, 0, 0.62], ["Te", "3a", 0, 0, 0.7996]], "relaxed_in": "r²SCAN", "before_relaxation": {"source": "a calculated one from the Alexandria database", "space_group": "R3m", "cell": {"a": 3.604, "c": 15.134}, "sites": [["Zr", "3a", 0, 0, 0], ["H", "3a", 0, 0, 0.3173], ["H", "3a", 0, 0, 0.6193], ["Te", "3a", 0, 0, 0.8003]]}}, "values": {"formation_energy_eV_per_atom": -0.681, "energy_above_hull_meV_per_atom": 0, "cohesive_energy_eV_per_atom": 3.84, "band_gap_eV": 0.43, "gap_is_direct": false, "least_direct_gap_eV": 0.87, "density_g_per_cm3": 6.44, "volume_Å3_per_atom": 14.24, "magnetic_order": "none", "formation_energy_with_spin_orbit_eV_per_atom": -0.678, "band_gap_with_spin_orbit_eV": 0.34, "least_direct_gap_with_spin_orbit_eV": 0.81, "dimensions_of_bonding": 3, "is_polar": true, "nearest_neighbours_Å": {"Zr–H": 2.1, "H–H": 2.14, "H–Te": 2.72}, "neighbours": {"Zr": "6 H (3 at 2.10 and 3 at 2.20 Å) and 4 Te (3 at 2.90 and 1 at 3.03 Å)", "H1": "3 Zr at 2.10 Å", "H2": "3 H at 2.14 Å and 3 Zr at 2.20 Å", "Te": "1 H at 2.72 Å and 4 Zr (3 at 2.90 and 1 at 3.03 Å)"}, "shortest_distances_of_other_pairs_Å": {"Zr–Zr": 3.61}, "lowest_mixture_of_other_formulas": [{"formula": "ZrH2", "space_group": "I4/mmm", "share_of_atoms": 0.375, "formation_energy_eV_per_atom": -0.633, "structure_is_from": "the Materials Project"}, {"formula": "ZrTe2", "space_group": "P-3m1", "share_of_atoms": 0.375, "formation_energy_eV_per_atom": -1.065, "structure_is_from": "the Materials Project"}, {"formula": "H2", "share_of_atoms": 0.25}], "energy_above_that_mixture_meV_per_atom": -44}, "notes_on_the_results": {"notes": ["With a gap as narrow as this crystal's, r²SCAN can put the wrong valley lowest, as it does in Ge.", "Through its 6 H and 4 Te, Zr shares faces with 6 Zr, and corners with 6 Zr.", "The relaxed crystal is itself among the listed phases, one from Alexandria.", "No moments survive from a start with parallel spins.", "The band gap is indirect, from a point near k = (0.06, 0, 1.39) to a point near k = (0.13, 0.13, 1.5). The least direct gap lies at a point near k = (0.06, 0, 0.63). Here k is in the reciprocal axes of the conventional cell.", "In r²SCAN, a gap as narrow as this crystal's is often half the real one, or less."]}, "run_times": {"relaxation_and_ground_state": ["The learned potential PET-MAD, first guess at the structure, which DFT may not use (4 atoms): 9 s on 4 vCPUs (AMD EPYC).", "r²SCAN single point, 4 runs (4 atoms): from 5 s (196 k-points, spin-polarised) to 11 s (800 k-points) on 4 vCPUs (Intel Xeon), summing to 32 s.", "r²SCAN relaxation (4 atoms, 320 k-points, 7 steps): 10 s on 4 vCPUs (Intel Xeon).", "r²SCAN single point with band energies, 3 runs (4 atoms, 392 k-points): from 7 s (bands at 11 k-points) to 11 s (bands at 215 k-points) on 4 vCPUs (Intel Xeon), summing to 27 s.", "r²SCAN+SOC single point with band energies (4 atoms, 196 k-points, bands at 13 k-points): 21 s on 4 vCPUs (Intel Xeon).", "Together these used 6.6 vCPU-minutes."]}}